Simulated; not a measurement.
{"material": "amorphous Ta₇₇Y₂₃ oxide", "family": "amorphous high-κ oxides", "design": {"base": "Ta", "second": "Y", "second_percent": 23, "third": null, "third_percent": 0, "fourth": null, "fourth_percent": 0, "nitrogen": 0}, "nominal_atomic_percent": {"O": 69.42, "Ta": 23.55, "Y": 7.03}, "method": "One cell of this glass, which learned potentials quenched from the melt and DFT then relaxed. One cell's values scatter about the glass's. Springs kept the hot anions from pairing. So fast a quench leaves more disorder than a real glass has, and the composition may really crystallise or unmix. VASP then calculated the cells in r²SCAN+rVV10 at one k-point, without spin. A learned potential proposes how the ions follow a strain or a field, and directions in which it slides are pinned. That can leave one cell's modulus a fifth too high. The moduli are Voigt's averages, an upper bound. Neighbours are counted within 1.32 times the cation's usual distance to its three nearest anions, and their means are over the cations. The mean bond length averages each kind of bond's median. The formation energy is from the elements' crystals and molecules, with no correction. The electrons' responses are plain r²SCAN's. The spectrum is of independent electrons on a finer mesh, with the empty bands raised by HSE06's shift. Tauc's line is fitted where α is 30,000 to 200,000 per cm, and no gap is given where it ends well below the cells' lowest transitions. The index is at 633 nm, from ε∞ in a finite field, with that spectrum's dispersion.", "check_against_measurements": {"summary": "Against measurements on dense films and bulk glasses of oxides and oxynitrides, this method's mean error, and its root-mean-square error in a change, were: density 1% low and 5% (45 cases); Young's modulus 18% low and 21% (29 cases); index 1% high and 3% (34 cases); dielectric constant κ 3% low and 37% (76 cases); Tauc gap 13% low and 23% (31 cases, and 1 with no value). Over amorphous materials of all sorts, they were 1% high and 2% for 50 bond lengths, and 1% high and 13% for 53 coordination numbers. No formation energy or thermal conductivity was compared.", "properties": {"density": {"bar": "met", "least_change_taken_as_resolved": "12%"}, "Young's modulus": {"bar": "missed, with an error in a change of 21% (23% among films), against a bar of 11% and 64% for predicting no change", "least_change_taken_as_resolved": "26%"}, "refractive index": {"bar": "missed, with an error in a change of 4.1% among films, against a bar of 3.5% and 19% for predicting no change", "least_change_taken_as_resolved": "7%"}, "dielectric constant κ": {"bar": "missed, with an error in a change of 37% (45% among films), against a bar of 15% and 90% for predicting no change", "least_change_taken_as_resolved": "57%"}, "Tauc gap": {"bar": "missed, with an error in a change of 23%, against a bar of 9% and 39% for predicting no change", "least_change_taken_as_resolved": "26%"}, "mean bond length": {"bar": "missed, with an error in a change of 2.7% among films, against a bar of 2% and 22% for predicting no change", "least_change_taken_as_resolved": "4%"}, "mean coordination number": {"bar": "missed, with an error in a change of 13% (15% among films), against a bar of 10% and 69% for predicting no change", "least_change_taken_as_resolved": "17%"}}}, "atoms_in_the_cell": {"O": 68, "Ta": 23, "Y": 7}, "density_g_per_cm3": 7.895, "youngs_modulus_gpa": 115.585, "mean_coordination": 6.267, "mean_bond_length_angstrom": 2.082, "formation_energy_ev_per_atom": -3.242, "static_dielectric_constant": 23.103, "refractive_index": 2.172, "tauc_gap_ev": 4.679, "bulk_modulus_gpa": 112.664, "shear_modulus_gpa": 43.485, "electronic_dielectric_constant": 4.532, "hse06_gap_between_levels_at_gamma_ev": 4.711, "failures": [], "structure_from_the_learned_potential": {"cubic_cell_side_angstrom": 10.799, "positions_angstrom": {"O": [[2.283, 3.303, 2.15], [10.753, 3.841, 9.654], [8.213, 9.669, 6.219], [0.529, 1.266, 1.856], [5.017, 2.191, 2.606], [10.089, 7.472, 7.469], [4.241, 9.3, 3.889], [4.386, 10.089, 1.076], [10.537, 5.002, 6.657], [5.632, 4.512, 1.333], [6.469, 7.384, 0.84], [2.38, 10.401, 5.811], [8.344, 4.278, 7.979], [7.973, 4.135, 10.622], [4.887, 5.55, 6.047], [4.934, 7.714, 8.962], [9.94, 6.145, 9.52], [5.054, 1.55, 8.754], [5.403, 4.755, 9.239], [5.803, 3.371, 7.085], [3.551, 1.71, 0.238], [1.925, 4.173, 4.62], [7.215, 7.731, 3.588], [7.052, 1.241, 7.036], [5.438, 8.035, 5.998], [0.618, 9.862, 8.378], [9.73, 0.827, 4.013], [2.685, 5.703, 2.822], [3.448, 2.752, 7.011], [6.389, 9.911, 9.776], [8.657, 9.688, 8.723], [8.97, 6.478, 1.202], [6.888, 4.933, 4.176], [4.91, 10.355, 6.773], [7.155, 9.885, 1.688], [3.639, 10.246, 9.264], [10.482, 3.488, 3.779], [2.532, 7.509, 4.848], [9.037, 9.036, 0.331], [1.063, 9.955, 3.412], [10.23, 0.334, 6.46], [2.632, 5.391, 6.737], [1.622, 9.743, 0.245], [9.755, 8.346, 2.771], [2.968, 0.833, 2.763], [10.229, 3.619, 1.483], [2.828, 8.346, 7.343], [4.355, 4.0, 4.029], [4.369, 1.442, 4.966], [6.605, 1.289, 0.022], [8.954, 0.891, 1.092], [1.186, 1.368, 10.108], [4.031, 6.375, 0.349], [1.599, 7.918, 2.189], [0.065, 8.925, 5.467], [8.977, 1.381, 9.339], [4.786, 6.607, 3.772], [9.172, 2.616, 5.845], [2.885, 4.468, 9.14], [7.732, 6.671, 6.308], [0.658, 2.508, 7.358], [1.645, 7.432, 9.658], [7.807, 2.814, 2.668], [0.737, 5.608, 0.975], [0.224, 6.13, 3.791], [7.066, 0.657, 4.358], [1.453, 1.865, 4.824], [7.367, 6.864, 8.94]], "Ta": [[0.506, 8.03, 3.76], [0.765, 0.063, 4.972], [2.035, 0.625, 1.027], [4.139, 4.405, 7.593], [5.633, 6.521, 10.105], [8.309, 0.793, 5.665], [2.228, 9.073, 8.932], [5.026, 1.569, 6.807], [9.562, 1.988, 2.464], [0.931, 4.707, 2.675], [3.283, 5.669, 4.782], [9.867, 9.313, 7.294], [0.043, 3.431, 5.726], [9.528, 4.946, 0.229], [7.918, 8.156, 1.852], [4.903, 0.394, 10.392], [3.127, 2.445, 3.823], [8.686, 6.044, 7.861], [3.778, 9.06, 5.711], [6.13, 3.702, 2.876], [10.735, 2.115, 9.042], [8.079, 10.625, 10.52], [6.395, 6.599, 4.913]], "Y": [[0.189, 7.85, 0.522], [5.429, 0.089, 2.987], [6.525, 8.912, 7.78], [3.751, 7.687, 2.156], [7.019, 2.886, 9.013], [3.561, 4.158, 0.458], [1.144, 5.614, 8.409]]}}, "structure_relaxed_by_dft": {"cubic_cell_side_angstrom": 10.729, "positions_angstrom": {"O": [[2.28, 3.29, 2.134], [10.614, 3.723, 9.571], [8.172, 9.636, 6.137], [0.568, 1.225, 1.868], [4.972, 2.271, 2.513], [10.064, 7.431, 7.46], [4.198, 9.267, 3.838], [4.212, 10.054, 1.039], [10.399, 5.035, 6.637], [5.684, 4.608, 1.342], [6.293, 7.378, 0.921], [2.377, 10.424, 5.874], [8.246, 4.263, 7.886], [7.893, 4.028, 10.565], [4.874, 5.548, 6.047], [4.872, 7.587, 8.885], [9.877, 6.076, 9.478], [4.968, 1.582, 8.697], [5.358, 4.653, 9.234], [5.768, 3.361, 7.01], [3.522, 1.697, 0.213], [1.907, 4.172, 4.593], [7.212, 7.718, 3.623], [7.007, 1.254, 7.016], [5.362, 8.012, 5.943], [0.6, 9.82, 8.344], [9.688, 0.787, 4.024], [2.676, 5.678, 2.814], [3.422, 2.733, 6.875], [6.302, 9.795, 9.714], [8.555, 9.602, 8.655], [8.81, 6.39, 1.204], [6.914, 4.907, 4.216], [4.905, 10.288, 6.747], [7.073, 9.833, 1.657], [3.618, 10.152, 9.135], [10.426, 3.452, 3.741], [2.51, 7.489, 4.799], [8.939, 8.924, 0.313], [1.134, 9.903, 3.446], [10.179, 0.401, 6.521], [2.61, 5.355, 6.702], [1.614, 9.629, 0.199], [9.705, 8.309, 2.728], [2.991, 0.84, 2.749], [10.201, 3.569, 1.467], [2.783, 8.265, 7.252], [4.356, 4.008, 4.037], [4.392, 1.417, 4.877], [6.561, 1.272, 10.718], [8.914, 0.849, 1.077], [1.177, 1.315, 10.043], [3.943, 6.281, 0.317], [1.594, 7.864, 2.16], [0.046, 8.902, 5.442], [8.922, 1.331, 9.253], [4.784, 6.579, 3.747], [9.129, 2.625, 5.829], [2.862, 4.342, 9.089], [7.622, 6.787, 6.385], [0.759, 2.602, 7.275], [1.629, 7.324, 9.581], [7.801, 2.814, 2.631], [0.691, 5.586, 0.95], [0.203, 6.092, 3.778], [7.002, 0.742, 4.311], [1.462, 1.877, 4.76], [7.333, 6.786, 9.005]], "Ta": [[0.522, 7.99, 3.729], [0.765, 0.104, 4.988], [2.088, 0.566, 1.017], [4.123, 4.361, 7.549], [5.596, 6.437, 10.081], [8.251, 0.819, 5.622], [2.198, 8.97, 8.864], [4.992, 1.544, 6.73], [9.557, 1.935, 2.441], [0.918, 4.685, 2.643], [3.271, 5.658, 4.759], [9.794, 9.258, 7.237], [0.051, 3.479, 5.689], [9.436, 4.862, 0.234], [7.842, 8.095, 1.85], [4.87, 0.364, 10.256], [3.121, 2.472, 3.794], [8.65, 6.018, 7.841], [3.728, 9.041, 5.661], [6.15, 3.727, 2.864], [10.692, 2.01, 8.902], [8.014, 10.534, 10.434], [6.362, 6.574, 4.913]], "Y": [[0.172, 7.782, 0.506], [5.364, 0.144, 2.934], [6.471, 8.757, 7.726], [3.761, 7.638, 2.094], [6.984, 2.828, 8.924], [3.636, 4.047, 0.443], [1.135, 5.494, 8.393]]}}, "run_times": ["melt and quench on the learned potential PET-MAD-S 1.6, 6 runs (98 atoms): 3,336 to 4,563 s each on 4 vCPUs (Intel Xeon).", "r²SCAN+rVV10 relaxation in VASP, 6 runs (98 atoms): 467 to 918 s each on 16 vCPUs (AMD EPYC, Intel Xeon).", "r²SCAN response to a field in VASP, 4 runs (98 atoms): 1,255 to 2,391 s each on 16 vCPUs (AMD EPYC, Intel Xeon).", "r²SCAN+rVV10 force constants in VASP, 4 runs (98 atoms): 394 to 748 s each on 16 vCPUs (AMD EPYC, Intel Xeon).", "r²SCAN+rVV10 elastic constants in VASP, 6 runs (98 atoms): 728 to 3,315 s each on 16 vCPUs (AMD EPYC, Intel Xeon).", "HSE06 levels in VASP, 4 runs (98 atoms): 221 to 450 s each on 16 vCPUs (AMD EPYC, Intel Xeon).", "r²SCAN optical spectrum in VASP, 4 runs (98 atoms): 665 to 1,255 s each on 16 vCPUs (AMD EPYC, Intel Xeon)."]}